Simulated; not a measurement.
{"formula": "C20H6F8N6O6", "space_group": "P-1", "property": "refractive index and optical absorption", "method": {"name": "r²SCAN+rVV10 by independent particles, moved to HSE06's gap, without excitons, local fields, phonons or spin–orbit coupling", "program": "dft", "known_error": "In our tests on three crystals of molecules or rare-gas atoms the refractive index was 6 to 9% too high, partly because their relaxed cells are denser than the measured ones."}, "notes": ["Local fields, which are strong in a molecule or a molecular ion, would lower the index most along its bonds, and can halve the birefringence, though they hardly changed a carbonate's.", "The onsets rest on HSE06's gap, which is too narrow in such crystals, and leave out excitons, which lower a real edge and so take back much of that error, or reverse it. In our two tests, that gap lay 0.3 and 0.4 eV above the measured edge of absorption.", "Coordinates of k are in the reciprocal axes of the conventional cell.", "The remaining notes are on the crystal's structure and ground state.", "In a crystal of molecules, the gap in r²SCAN+rVV10 was typically 35 to 45% narrower than by G₀W₀ in our tests."], "values": {"refractive_index_at_long_wavelengths": 1.71, "electronic_permittivity": 2.92, "refractive_index_at_589_nm": 1.74, "refractive_index_at_589_nm_by_polarisation": {"at 38° from b": 1.58, "at 15° from a": 1.72, "at 43° from c": 1.9}, "birefringence_at_long_wavelengths": 0.293, "birefringence_at_589_nm": 0.32, "abbe_number": 29, "onset_of_direct_absorption_at_1_per_μm_eV": 5.23, "onset_above_band_gap_eV": 0.0, "onset_of_direct_absorption_at_10_per_μm_eV": 5.37, "direct_absorption_at_589_nm_per_μm": 0, "efficiency_of_an_ideal_solar_cell_0.5_μm_thick_by_direct_absorption_percent": 0.0}, "structure": {"cell": {"a": 7.022, "b": 8.297, "c": 9.289, "alpha": 89.7, "beta": 103.02, "gamma": 112.37}, "sites": [["C", "2i", 0.0297, 0.1472, 0.2878], ["C", "2i", 0.0217, 0.1994, 0.852], ["C", "2i", 0.0795, 0.2672, 0.4068], ["C", "2i", 0.175, 0.0788, 0.2669], ["C", "2i", 0.2212, 0.4638, 0.9647], ["C", "2i", 0.2366, 0.3953, 0.7388], ["C", "2i", 0.2743, 0.3176, 0.5091], ["C", "2i", 0.3706, 0.1315, 0.3673], ["C", "2i", 0.4195, 0.2496, 0.4884], ["C", "2i", 0.4206, 0.7508, 0.076], ["H", "2i", 0.3344, 0.8145, 1.0008], ["H", "2i", 0.4683, 0.8121, 0.1882], ["H", "2i", 0.4434, 0.2457, 0.9634], ["O", "2i", 0.1278, 0.9621, 0.1465], ["O", "2i", 0.2802, 0.5726, 0.0838], ["O", "2i", 0.3312, 0.4423, 0.6253], ["N", "2i", 0.08, 0.3032, 0.9742], ["N", "2i", 0.0921, 0.2348, 0.7296], ["N", "2i", 0.3055, 0.5185, 0.8493], ["F", "2i", 0.06, 0.6677, 0.5745], ["F", "2i", 0.1619, 0.9092, 0.8043], ["F", "2i", 0.3914, 0.7006, 0.4162], ["F", "2i", 0.5115, 0.0668, 0.3496]], "relaxed_in": "r²SCAN+rVV10", "starting_structure": "a measured one from the Crystallography Open Database"}, "ground_state": {"method": "r²SCAN+rVV10", "program": "dft", "energy_above_hull_meV_per_atom": 334, "magnetic_order": "none"}, "notes_on_the_results": {"notes": ["Every transition is moved up by 0.95 eV, which makes the least direct gap 5.23 eV, as in HSE06. That is also its band gap.", "The transition across r²SCAN+rVV10's least direct gap, at the zone-boundary point k = (0.5, −0.5, 0), is weak: its Kane energy 2|p|²/m is 0.31 eV, as a mean over polarisations. The first transition at that point whose mean Kane energy is 1 eV or more lies 0.59 eV higher.", "Some polarisation reaches 1 per μm at 5.23 eV, and at 5.37 eV all of them do, a spread of 0.14 eV. The first polarisation lies at 36° from a and the last at 49° from b, 84° apart.", "Up to 12 eV, the mean ε₂, smoothed by 0.1 eV, has peaks of 6.0 at 6.3 eV, 2.1 at 7.3 eV and 0.59 at 9.1 eV.", "The remaining notes are on the crystal's structure and ground state.", "Its volume ends 6% smaller than in the measured structure from which it began. The calculation leaves out thermal and zero-point expansion."]}, "run_times": {"this_property": ["HSE06 single point with band energies (46 atoms, 12 k-points, bands at 6 k-points): 34 s on 16 vCPUs (Intel Xeon).", "r²SCAN+rVV10 single point with independent-particle optics (46 atoms, 40 k-points, 219 bands, k·p interpolation between the k-points): 47 s on 16 vCPUs (Intel Xeon).", "r²SCAN+rVV10 single point with independent-particle optics (46 atoms, 40 k-points, 1 k-point for the optics, 71 empty bands): 32 s on 16 vCPUs (Intel Xeon).", "Together these used 30 vCPU-minutes."]}}